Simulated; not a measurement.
{"formula": "Sc2HfSe4", "space_group": "Cmmm", "property": "relaxed structure and formation energy", "method": {"name": "r²SCAN", "program": "dft", "known_error": "On compounds other than oxides and halides in our tests, it missed measured formation enthalpies by 0.06 eV per atom and volumes by 1.6% on average. Its competing phases and elements may have used any of our builds. Put on one zero, their energies agreed within 0.13 meV per atom in nine of ten, but about one magnetic run in fifty ended in another state."}, "notes": ["A learned potential took the relaxation's first steps, and DFT finished it. No distortion of lower symmetry was looked for, except any that an order of spins or orbitals brings, so the crystal may be unstable against one.", "The values with spin–orbit coupling rest on a further run, with no atom moved. All the others leave it out.", "The hull is built from a list of measured and predicted phases of these elements, in the same method. Most of those were relaxed by a learned potential and then loosely by DFT, which in a few left the potential's cell as it was.", "In our tests the cohesive energies of 22 transition metals missed by 0.4 eV per atom on average, and a compound carries its elements' errors in proportion.", "The states at the Fermi level are averaged over about 0.1 eV.", "A label such as Se1 counts that element's sites, in the structure's order.", "The formation energy is relative to hcp Sc (ferromagnetic in r²SCAN, unlike the real metal; the moments lower that metal by about 40 meV per Sc atom), hcp Hf and trigonal Se.", "Our list of phases has no other structure of this formula, so none was compared."], "structure": {"cell": {"a": 7.746, "b": 10.721, "c": 3.791}, "sites": [["Sc", "4e", 0.25, 0.25, 0], ["Hf", "2c", 0.5, 0, 0.5], ["Se", "4g", 0.2514, 0, 0], ["Se", "4j", 0, 0.2452, 0.5]], "relaxed_in": "r²SCAN", "before_relaxation": {"source": "a calculated one, made by putting other elements into a structure from the Materials Project or the Crystallography Open Database and relaxing it with the learned potential PET-OMat", "space_group": "Cmmm", "cell": {"a": 7.809, "b": 10.715, "c": 3.782}, "sites": [["Sc", "4e", 0.25, 0.25, 0], ["Hf", "2c", 0.5, 0, 0.5], ["Se", "4g", 0.2508, 0, 0], ["Se", "4j", 0, 0.2433, 0.5]]}}, "values": {"formation_energy_eV_per_atom": -1.768, "energy_above_hull_meV_per_atom": 20, "cohesive_energy_eV_per_atom": 5.27, "band_gap_eV": 0.0, "states_at_fermi_level_per_eV_per_atom": 0.47, "unenhanced_sommerfeld_coefficient_mJ_per_K2_per_mol_of_atoms": 1.1, "density_g_per_cm3": 6.16, "volume_Å3_per_atom": 22.49, "magnetic_order": "none", "formation_energy_with_spin_orbit_eV_per_atom": -1.765, "band_gap_with_spin_orbit_eV": 0.0, "states_at_fermi_level_with_spin_orbit_per_eV_per_atom": 0.47, "dimensions_of_bonding": 3, "is_polar": false, "nearest_neighbours_Å": {"Sc–Se": 2.68, "Hf–Se": 2.7}, "neighbours": {"Sc": "6 Se (2 at 2.68 and 4 at 2.71 Å) [ScSe₆ octahedron]", "Hf": "6 Se (4 at 2.70 and 2 at 2.73 Å) [HfSe₆ octahedron]", "Se1": "2 Sc at 2.68 Å and 2 Hf at 2.70 Å", "Se2": "4 Sc at 2.71 Å and 1 Hf at 2.73 Å"}, "shortest_distances_of_other_pairs_Å": {"Sc–Sc": 3.79, "Hf–Hf": 3.79, "Sc–Hf": 3.81}, "lowest_mixture_of_other_formulas": [{"formula": "Sc2Se3", "space_group": "Fddd", "share_of_atoms": 0.714, "formation_energy_eV_per_atom": -1.97, "structure_is_from": "the Materials Project"}, {"formula": "HfSe", "space_group": "P-6m2", "share_of_atoms": 0.286, "formation_energy_eV_per_atom": -1.331, "structure_is_by_analogy": true}], "energy_above_that_mixture_meV_per_atom": 20}, "notes_on_the_results": {"notes": ["Through its 6 Se, Sc shares edges with 4 Sc and 4 Hf, and corners with 6 Sc (Sc–Se–Sc 178 to 180°). Through its 6 Se, Hf shares edges with 8 Sc and 2 Hf.", "No lower state came from starting with parallel or opposed spins."]}, "run_times": {"relaxation_and_ground_state": ["The learned potential PET-MAD, first guess at the structure, which DFT may not use (7 atoms): 9 s on 4 vCPUs (AMD EPYC).", "r²SCAN single point, 12 runs: from 5 s (7 atoms, 224 k-points, light settings) to 50 s (14 atoms, 160 k-points, spin-polarised, light settings) on 4 vCPUs, summing to 3.8 min.", "r²SCAN single point (7 atoms, 224 k-points, spin-polarised, light settings): 4 s on 16 vCPUs (AMD EPYC).", "r²SCAN relaxation (7 atoms, 240 k-points, 5 steps): 16 s on 4 vCPUs (Intel Xeon Platinum 8488C).", "r²SCAN single point with band energies (7 atoms, 288 k-points, bands at 246 k-points): 31 s on 4 vCPUs (Intel Xeon Platinum 8375C).", "r²SCAN single point with density of states (7 atoms, 128 k-points, 1,024-point k-mesh for the density of states): 8 s on 4 vCPUs (AMD EPYC 9R45).", "r²SCAN+SOC single point with density of states (7 atoms, 128 k-points, 1,024-point k-mesh for the density of states): 42 s on 4 vCPUs (Intel Xeon 6975P-C).", "Together these used 23 vCPU-minutes."]}}